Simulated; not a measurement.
{"formula": "Ni2PdO4", "space_group": "Cmmm", "property": "band gap and magnetic moments under pressure", "method": {"name": "r²SCAN+U (U = 2.4 eV on Ni), from cells of slightly less and more volume with the shape and atoms relaxed, at 0 K", "program": "dft", "known_error": "In our tests of r²SCAN on nine mostly stiff crystals without moments, the gap's dE/d ln V was on average 1.0 eV from the measured one and its dE/dP 7 meV per GPa, though a soft crystal's error per GPa can be many times that, and those tests say nothing of a magnet's slopes."}, "notes": ["The remaining notes are on the crystal's structure and ground state.", "In our tests on oxides of divalent Mn or Ni, the gap in r²SCAN with a U was mostly too narrow, by up to 1.8 eV.", "r²SCAN+U can choose the wrong magnetic order, or give one to a crystal that really has none."], "caution": "Some of these results are doubtful; see the notes after them.", "values": {"gap_slope_with_pressure_meV_per_GPa": -9.9, "gap_slope_with_log_volume_eV": 1.4, "least_direct_gap_slope_with_log_volume_eV": 0.3, "log_moment_slope_with_log_volume": 0.1, "hydrostatic_bulk_modulus_GPa": 141}, "structure": {"cell": {"a": 5.885, "b": 8.462, "c": 2.998}, "sites": [["Ni", "4e", 0.25, 0.25, 0], ["Pd", "2c", 0.5, 0, 0.5], ["O", "4g", 0.2756, 0, 0], ["O", "4j", 0, 0.2643, 0.5]], "relaxed_in": "r²SCAN+U (U = 2.4 eV on Ni)", "starting_structure": "a calculated one from the Alexandria database"}, "ground_state": {"method": "r²SCAN+U", "program": "dft", "energy_above_hull_meV_per_atom": 13, "band_gap_eV": 1.86, "magnetic_order": "antiferromagnetic"}, "notes_on_the_results": {"notes": ["With 2% less and more volume (steps of 0.02 in ln V), and the shape and atoms relaxed, in the same magnetic order, the pressure changes by +2.94 and −2.69 GPa, which is a bulk modulus of 141 GPa. Each 1% of volume changes a by 0.48%, b by 0.32% and c by 0.20%.", "The r²SCAN+U gap changes by −29 meV when squeezed and by +26 meV when stretched, so dE/d ln V is 1.40 eV and dE/dP is −9.9 meV per GPa.", "The least direct gap changes by −6 meV when squeezed and by +6 meV when stretched, so its dE/d ln V is 0.30 eV and its dE/dP is −2.1 meV per GPa.", "The integral of the spin density's size, which is 0.53 μB per atom, changes by −0.20% when squeezed and by +0.20% when stretched, so d ln m/d ln V is 0.10.", "A slope of under 1 eV in the volume is within the method's error, so even its sign is unsure."]}, "run_times": {"this_property": ["r²SCAN+U relaxation in a fixed cell, 6 runs (7 atoms, 540 k-points, spin-polarised): from 10 s (1 step) to 23 s (3 steps) on 16 vCPUs (AMD EPYC), summing to 93 s.", "r²SCAN+U single point with band energies, 3 runs (7 atoms, 540 k-points, spin-polarised): from 9 s (bands at 116 k-points) to 13 s (bands at 119 k-points) on 16 vCPUs (AMD EPYC), summing to 35 s.", "Together these used 34 vCPU-minutes."]}}